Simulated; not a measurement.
{"formula": "CH7N9", "space_group": "P2_1/c", "property": "effective masses", "method": {"name": "r²SCAN+rVV10 without spin–orbit coupling or phonons, as the bare bands' conductivity masses, averaged over each edge's carriers at 300 K", "program": "The DFT code and BoltzTraP2 26.3.1"}, "notes": ["A carrier's mass is the harmonic mean over directions.", "The distance to the next band is the least at one k-point, among the states within 0.1 eV of the edge.", "A density-of-states mass gives the effective density of states at 300 K, and can lie under the conductivity mass where a band isn't parabolic.", "Values are capped at 50 mₑ. A heavier mass is only rough, and the interpolation's noise can make it far too light.", "Coordinates of k are in the reciprocal axes of the conventional cell.", "The remaining notes are on the crystal's structure and ground state.", "In a crystal of molecules, the gap in r²SCAN+rVV10 was typically 35 to 45% narrower than by G₀W₀ in our tests."], "caution": "Some of these results are doubtful; see the notes after them.", "values": {"electron_mass_mₑ": 10, "electron_masses_by_direction_mₑ": {"along b": 5.6, "at 3° from c": 9.9, "at 3° from the normal to the bc plane": "over 50"}, "electron_density_of_states_mass_mₑ": 10, "effective_density_of_conduction_states_at_300_K_per_cm3": 8.5e+20, "conduction_bottom_at": "zone-boundary point k = (0.5, 0, 0)", "distance_to_the_next_conduction_band_eV": 0.0, "hole_mass_mₑ": 16, "hole_masses_by_direction_mₑ": {"along c": 7.5, "along b": 20, "normal to the bc plane": "over 50"}, "hole_density_of_states_mass_mₑ": 14, "effective_density_of_valence_states_at_300_K_per_cm3": 1.4e+21, "valence_top_at": "zone-boundary point k = (0.5, 0, 0)", "distance_to_the_next_valence_band_eV": 0.0}, "structure": {"cell": {"a": 8.169, "b": 6.81, "c": 12.659, "beta": 118.65}, "sites": [["C", "4e", 0.0557, 0.0989, 0.3998], ["H", "4e", 0.0238, 0.1833, 0.6435], ["H", "4e", 0.133, 0.6821, 0.6872], ["H", "4e", 0.1899, 0.028, 0.0466], ["H", "4e", 0.2126, 0.5804, 0.2339], ["H", "4e", 0.2109, 0.6505, 0.9682], ["H", "4e", 0.266, 0.0178, 0.9479], ["H", "4e", 0.3148, 0.1566, 0.5376], ["N", "4e", 0.0853, 0.5935, 0.9085], ["N", "4e", 0.1077, 0.6716, 0.1809], ["N", "4e", 0.167, 0.0783, 0.9649], ["N", "4e", 0.1937, 0.2181, 0.473], ["N", "4e", 0.2707, 0.2311, 0.2505], ["N", "4e", 0.3258, 0.047, 0.2665], ["N", "4e", 0.402, 0.1614, 0.8355], ["N", "4e", 0.4615, 0.7198, 0.0954], ["N", "4e", 0.4916, 0.0398, 0.362]], "relaxed_in": "r²SCAN+rVV10", "starting_structure": "a measured one from the Crystallography Open Database"}, "ground_state": {"method": "r²SCAN+rVV10", "program": "dft", "energy_above_hull_meV_per_atom": 202, "magnetic_order": "none"}, "notes_on_the_results": {"notes": ["Electrons, whose edge lies at the zone-boundary point k = (0.5, 0, 0): 5.63 mₑ along b, 9.90 at 3° from c and 89 at 3° from the normal to the bc plane, with a harmonic mean of 10.4. Their density-of-states mass, with all bands and valleys, is 10.5 mₑ. At the edge's own wavevector, the next band lies 0.04 eV higher. Among the states within 0.1 eV of the edge, that vertical distance falls to zero.", "Holes, whose edge lies at the zone-boundary point k = (0.5, 0, 0): 7.46 mₑ along c, 20.3 along b and 460 normal to the bc plane, with a harmonic mean of 16.2. Their density-of-states mass, with all bands and valleys, is 14.4 mₑ. At the edge's own wavevector, the next band lies 0.12 eV lower. Among the states within 0.1 eV of the edge, that vertical distance falls to zero.", "The remaining notes are on the crystal's structure and ground state.", "Its volume ends 5% smaller than in the measured structure from which it began. The calculation leaves out thermal and zero-point expansion."], "on_the_method": {"known_error": "We have no test on crystals of molecules or on bands as narrow as its electrons' and holes', whose masses depend strongly on the functional, and whose real carriers often hop as small polarons."}}, "run_times": {"this_property": ["r²SCAN+rVV10 single point with band energies, 6 runs (68 atoms, 18 k-points): from 24 s (bands at 1 k-point) to 3.5 min (bands at 320 k-points) on 16 vCPUs, summing to 9.8 min.", "BoltzTraP2, band interpolation and Boltzmann transport (68 atoms, 14 bands, 307 irreducible k-points): 4 s on 4 vCPUs (AMD EPYC).", "Together these used 2.6 vCPU-hours."]}}